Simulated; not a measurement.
{"formula": "VNi6Pt2", "space_group": "C2/m", "property": "magnetic moments under pressure", "method": {"name": "r²SCAN, from cells of slightly less and more volume with the shape and atoms relaxed, at 0 K", "program": "dft", "known_error": "In our tests of r²SCAN on three strongly magnetic metals, the net moment's fall with pressure was within 12% of the measured one in two of them, but three times too small in YFe₂, and in 29 crystals whose d ln m/d ln V was 1 or more, another meta-GGA found no magnetic order in half, and typically differed by a factor of two in the rest."}, "notes": ["The values leave out spin–orbit coupling.", "The remaining notes are on the crystal's structure and ground state.", "r²SCAN can give a metal moments that are too large, or that the real one lacks, and can choose the wrong order."], "structure": {"cell": {"a": 10.875, "b": 3.581, "c": 5.797, "beta": 108.44}, "sites": [["V", "2a", 0, 0, 0], ["Ni", "4i", 0.1193, 0, 0.6849], ["Ni", "4i", 0.226, 0, 0.3268], ["Ni", "4i", 0.3301, 0, 0.9973], ["Pt", "4i", 0.4442, 0, 0.6732]], "relaxed_in": "r²SCAN", "starting_structure": "a calculated one from the Alexandria database"}, "values": {"log_moment_slope_with_log_volume": 2.26, "hydrostatic_bulk_modulus_GPa": 226}, "ground_state": {"method": "r²SCAN", "program": "dft", "energy_above_hull_meV_per_atom": 32, "magnetic_order": "ferrimagnetic"}, "notes_on_the_results": {"notes": ["With 2% less and more volume (steps of 0.02 in ln V), and the shape and atoms relaxed, in the same magnetic order, the pressure changes by +4.75 and −4.28 GPa, which is a bulk modulus of 226 GPa. Each 1% of volume changes a by 0.37%, b by 0.32% and c by 0.32%, and the angles too.", "The integral of the spin density's size, which is 0.59 μB per atom, changes by −4.43% when squeezed and by +4.62% when stretched, so d ln m/d ln V is 2.26. The net moment changes by −0.085 and +0.068 μB per formula unit."]}, "run_times": {"this_property": ["r²SCAN relaxation in a fixed cell, 7 runs (9 atoms, 972 k-points, spin-polarised): from 37 s (3 steps) to 84 s (2 steps) on 16 vCPUs, summing to 6.1 min."]}}